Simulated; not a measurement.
{"formula": "Tl3ThCl7", "space_group": "Cm", "property": "effective masses", "method": {"name": "r²SCAN+rVV10 without spin–orbit coupling or phonons, as the bare bands' conductivity masses, averaged over each edge's carriers at 300 K", "program": "The DFT code and BoltzTraP2 26.3.1"}, "notes": ["A carrier's mass is the harmonic mean over directions.", "The distance to the next band is the least at one k-point, among the states within 0.1 eV of the edge.", "In reality an actinide's 5f bands are much changed by spin–orbit coupling and by correlation, which are left out, so the figures for any edge that is made of them are only a rough guide.", "Coordinates of k are in the reciprocal axes of the conventional cell.", "The remaining notes are on the crystal's structure and ground state.", "Without spin–orbit coupling, the gap in r²SCAN+rVV10 of a halide of Tl or Pb is typically about 10% too narrow.", "With spin–orbit coupling a gap in r²SCAN+rVV10 is usually too narrow, so it needn't be nearer the real one than the gap without."], "caution": "Some of these results are doubtful; see the notes after them.", "values": {"electron_mass_mₑ": 4.8, "electron_masses_by_direction_mₑ": {"at 4° from c": 2.7, "at 4° from the normal to the bc plane": 7.6, "along b": 7.9}, "electron_density_of_states_mass_mₑ": 5.7, "effective_density_of_conduction_states_at_300_K_per_cm3": 3.4e+20, "conduction_bottom_at": "near k = (0.04, 0.79, −0.5)", "distance_to_the_next_conduction_band_eV": 0.04, "hole_mass_mₑ": 1.9, "hole_masses_by_direction_mₑ": {"at 14° from [101]": 1.0, "at 2° from [10−1]": 2.9, "along b": 4.5}, "hole_density_of_states_mass_mₑ": 3.6, "effective_density_of_valence_states_at_300_K_per_cm3": 1.7e+20, "valence_top_at": "zone-boundary point k = (0.5, 0.5, 0)", "distance_to_the_next_valence_band_eV": 0.0}, "structure": {"cell": {"a": 9.033, "b": 10.615, "c": 7.394, "beta": 109.87}, "sites": [["Tl", "2a", 0, 0, 0], ["Tl", "4b", 0.0796, 0.2446, 0.4498], ["Th", "2a", 0.497, 0, 0.9186], ["Cl", "2a", 0.1729, 0, 0.7069], ["Cl", "2a", 0.3833, 0, 0.2134], ["Cl", "2a", 0.6677, 0, 0.6753], ["Cl", "4b", 0.2292, 0.3407, 0.1425], ["Cl", "4b", 0.4204, 0.2381, 0.7588]], "relaxed_in": "r²SCAN+rVV10", "starting_structure": "a calculated one from the Alexandria database"}, "ground_state": {"method": "r²SCAN+rVV10", "program": "dft", "energy_above_hull_meV_per_atom": 37, "magnetic_order": "none"}, "notes_on_the_results": {"notes": ["The remaining notes are on the crystal's structure and ground state.", "The crystal's relaxation moved far from the starting structure."], "on_the_method": {"known_error": "We have no test on bands as narrow as its electrons', whose masses depend strongly on the functional, and whose real carriers often hop as small polarons."}}, "run_times": {"this_property": ["r²SCAN+rVV10 single point with band energies, 5 runs (11 atoms, 36 k-points): from 16 s (bands at 52 k-points) to 60 s (bands at 291 k-points) on 16 vCPUs (Intel Xeon), summing to 3.2 min.", "r²SCAN+rVV10 single point with band energies (11 atoms, 36 k-points, bands at 1 k-point): 27 s on 4 vCPUs (Intel Xeon).", "BoltzTraP2, band interpolation and Boltzmann transport (11 atoms, 11 bands, 568 irreducible k-points): 13 s on 4 vCPUs (Intel Xeon).", "Together these used 53 vCPU-minutes."]}}